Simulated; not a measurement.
{"what": "Modifying a surface, as before an etch: O replaced by 2 F, on a rearranged form of fluorinated monoclinic ZrO₂(-111), with F", "coverage": "6 exchanges in the cell, which is 4.5 per nm², or 2 for each (1×1) cell of the unreconstructed face", "series": "The coverage changes, through 1, 2, 3, 4 and 6 in the cell.", "method": "Plane-wave PAW DFT in our DFT code, with a smooth cutoff centred on 570 eV, a Γ-centred 2×2 mesh, a dipole correction, and Gaussian smearing of 0.02 eV, extrapolated to zero. Slabs and gases were relaxed in r²SCAN+rVV10. RPBE, rev-vdW-DF2 and HSE06 are single points on the r²SCAN+rVV10 structures and lattice, and of those only rev-vdW-DF2 has dispersion. The cell keeps the untreated lattice, so a modified layer can be strained. Energies have no zero-point, thermal or spin–orbit terms, and none is a barrier. Each slab's energy had a search for lower electronic states, spin-polarised ones included (a lighter one in HSE06). Each gas is the lowest of a few shapes, in each functional's own lowest spin, which needn't be the measured ground state.", "starting_surface": "Zr₃₆F₄₈O₄₈, over 133.1 Å². The slab was cut from the bulk crystal, with 3 trilayers, of which the lowest is held. Some of the top layer's O were each exchanged for two F, at places that were sought with the learned potential PET-MAD and ranked in r²SCAN+rVV10. That layer is an oxyfluoride, with about a quarter of the F below the surface. Its back has the same ending, which is held too. All that, and any count in its name, describes the surface as it was first made. A further search with nothing added, on learned potentials and then in DFT, found a rearranged form, which is the start here. Its energy against the first, in eV a cell, is -1.83 in r²SCAN+rVV10, -3.66 in RPBE and -2.19 in rev-vdW-DF2. Back bonds broken: 12 Zr–O and 12 Zr–F. New ones: 8 Zr–F and 9 Zr–O. Some F has gone into the slab, down to 2.4 Å under the first form's top cation. Atoms other than H, N, O, S and halogens that lie over 1.2 Å from the first places that they best match: 1 Zr (up to 2.0 Å; 1 lifted, by up to 1.9). Its top, from which heights count, lies 1.7 Å above the first form's. A real surface needn't have this form.", "search": "Basin hopping with short anneals, on the learned potentials PET-MAD-XS and PET-MAD-S (1.6), which have no spin, tried 10,784 structures, with the added atoms on the surface, in its bonds and beneath it. From the lowest, 200 more were tried on another learned potential. The lowest from a search that began on the surface as it was first made was a start and a candidate too. The lowest structures on like materials were also tried here, first on a learned potential. The surface's own atoms could move, but none was added or lost beyond the exchange, which fixes only the net composition. A structure didn't count if a molecule had come off, if two like added atoms had bonded, if one lay among the held atoms, or if it stood over 6 Å above the starting top. DFT calculated 20 of them and relaxed 17, with PET-MAD-S choosing the optimiser's steps. The lowest in this cell needn't be the real surface's form, nor one that it can reach.", "known_errors": "This surface's values haven't been checked against measurements. On elemental metals, r²SCAN+rVV10 overbound 14 measured adatoms by a mean 12% of their bonds (0.41 eV), and RPBE erred by 5%. Against nine measured enthalpies of reactions among main-group gases, the bare electronic energies were off by a mean 2% (0.16 eV) in r²SCAN+rVV10, 8% in RPBE, 5% in rev-vdW-DF2 and 2% in HSE06. Against four of tungsten's fluorides, which also lack spin–orbit coupling, r²SCAN+rVV10 overbound by a mean 7% (0.9 eV). Removal energies haven't been checked against measurements, and aren't etch rates. They can jump by several eV between coverages, with how well the hole heals. Of about 1,600 whose remaining atoms another calculation also reached, a fifth were over 10% lower with the rest in its lowest known form. RPBE's removal energies can be far below the others'. In one test each on Si, TiN and HfO₂, relaxing the slabs in RPBE at its own volume raised them by 1, 5 and 19% (up to 0.65 eV), which closed under a fifth of that difference. A second search, twice as hard and from another seed, ended over 0.05 eV a cell above or below the first in 3 of 78 plain overlayers, and in 33 of 76 rebuilt layers. Those 33 differed by a median 3% of the mean reaction energy (0.04 eV), and four by over 10%. On the same structures and one k-point, VASP differed from our DFT code by a mean 0.7% in both 173 reaction energies (0.01 eV) and 100 removal energies (0.03 eV). Lower structures can still have been missed. A rebuilt layer's shift of levels depends on the structure that its search ended in, which all the methods share. In 76 such layers a second search moved it by a mean 22% (0.24 eV) in r²SCAN+rVV10, and by up to 2 eV, with a change of sign. It moved 78 plain overlayers' shifts by a mean 4%, and seven of those by 0.05 to 0.5 eV.", "lowest_structure_in_r²SCAN+rVV10": "Back bonds broken in the cell, besides those of the atoms that were exchanged: 10 (4 of them to the starting surface's bridging OH, NHₓ or F). Added atoms that lie beneath a neighbour: 6. Atoms other than H, N, O, S and halogens that lie over 1.2 Å from the starting places that they best match: 2 Zr (up to 2.4 Å; 2 lifted by over 1.5 Å, and at most 2.3). New bonds among the surface's own atoms: 2 Zr–O and 2 Zr–F.", "reaction_energies_eV (negative is downhill)": [{"reaction": "O(surface) + 2 HF(g) → 2 F(surface) + H₂O(g)", "mean_from_the_starting_surface": {"r²SCAN+rVV10": -1.33, "RPBE": -0.96, "rev-vdW-DF2": -1.11, "HSE06": -1.11}, "methods_on_its_sign": "they agree", "mean_from_4_to_6_in_the_cell": {"r²SCAN+rVV10": -1.25, "RPBE": -0.86, "rev-vdW-DF2": -1.03, "HSE06": -1.02}}, {"reaction": "O(surface) + F₂(g) → 2 F(surface) + 1/2 O₂(g)", "mean_from_the_starting_surface": {"r²SCAN+rVV10": -4.47, "RPBE": -3.99, "rev-vdW-DF2": -4.11, "HSE06": -4.31}, "methods_on_its_sign": "they agree"}], "taking_off_an_atom": {"about": "The energy to take one atom of the surface into the gas, alone or with ligands from within 5 Å. PET-MAD-S ranked up to 12 unlike atoms that have enough within that reach, mostly with only their own and the nearest others, and DFT relaxed what the easiest of those left behind. That had no further search, so each value is an upper bound on its reaction's energy in this cell. A lone atom was taken from a modified site. Bonds and moves are net changes, since a like atom can drop into the hole. Only these products were tried.", "from_this_surface": [{"leaves_as": "ZrF₄(g)", "its_unpaired_electrons_in_r²SCAN+rVV10": 0, "energy_eV": {"r²SCAN+rVV10": 2.71, "RPBE": -0.05, "rev-vdW-DF2": 1.91, "HSE06": 1.35}, "methods_on_the_sign": "they disagree, though the two with dispersion agree", "bonds_cut": {"Zr–F": 4}, "net_bonds_gained_by_the_rest": {"Zr–F": -1}, "its_ligands": "It had 4 of its 4 ligands already.", "atoms_tried": 2, "largest_move_of_the_rest_Å": 0.74}]}, "the_modified_layer": {"about": "All in r²SCAN+rVV10, as means over each group. For the surface's own atoms, two numbers are the values before and after the modification. Bonds are judged by distance. A back bond joins two of the starting surface's atoms, other than H and terminal groups, and counts as broken once it's 25% longer or another atom has gone into it. ICOHP (more negative for a stronger covalent bond, and not a bond energy) and the bond order ICOBI come from our DFT code's own, still provisional projection, and compare only between bonds of the same elements. Bader's charges are left out where their basins are in doubt. Löwdin's depend on the projection, and show only trends. The starting surface already has atoms like the added ones, so which count as added, here and in the structure, goes only by matching their places, and differs from the net change. That also counts any contact that has only slipped across our limit for a bond, with hardly a move.", "added_atoms": [{"atoms": "4 F, bonded to 3 Zr, with at least one of those over 0.6 Å above it", "height_over_those_Å": -0.3, "Bader_charge_e": -0.79, "Löwdin_charge_e": -0.5, "F–Zr": {"length_Å": 2.299, "range_Å": [2.19, 2.38], "ICOHP_eV": -2.37, "ICOBI": 0.25}}, {"atoms": "4 F, bonded to 1 Zr", "height_over_those_Å": 1.2, "Bader_charge_e": -0.67, "Löwdin_charge_e": -0.4, "F–Zr": {"length_Å": 1.899, "range_Å": [1.87, 1.94], "ICOHP_eV": -6.82, "ICOBI": 0.88}}, {"atoms": "2 F, bonded to 2 Zr, with at least one of those over 0.6 Å above it", "height_over_those_Å": -0.21, "Bader_charge_e": -0.75, "Löwdin_charge_e": -0.45, "F–Zr": {"length_Å": 2.099, "ICOHP_eV": -3.92, "ICOBI": 0.42}}, {"atoms": "2 F, bonded to 2 Zr", "height_over_those_Å": 0.99, "Bader_charge_e": -0.73, "Löwdin_charge_e": -0.44, "F–Zr": {"length_Å": 2.119, "range_Å": [2.05, 2.19], "ICOHP_eV": -3.79, "ICOBI": 0.43}}], "net_change_in_the_count_of_F_atoms, by_their_bonds_to_atoms_other_than_H": {"F with 1": 2, "F with 2": 8, "F with 3": 2}, "lowest_and_highest_added_atom_over_the_starting_top_Å": [-5.08, 0.02], "mean_distance_to_the_nearest_like_added_atom_Å": {"F": 2.59}, "the_surface's_atoms": [{"atoms": "5 Zr, bonded to 1 F of the added atoms", "rise_Å": -0.03, "Bader_charge_e": [2.71, 2.73], "change_of_Löwdin_charge_e": 0.03, "back_bonds_an_atom": {"before": 7.2, "kept": 6.2, "lost_in_the_exchange": 1.0}, "kept_back_bonds": {"to": "F, O", "length_Å": [2.159, 2.137], "ICOHP_eV": [-3.91, -4.14], "ICOBI": [0.483, 0.52]}}, {"atoms": "3 Zr, bonded to 2 F of the added atoms", "rise_Å": -0.11, "Bader_charge_e": [2.74, 2.8], "change_of_Löwdin_charge_e": 0.06, "back_bonds_an_atom": {"before": 6.3, "kept": 4.3, "broken": 0.3, "lost_in_the_exchange": 1.7, "new": {"F": 0.7}}, "kept_back_bonds": {"to": "F, O", "length_Å": [2.196, 2.128], "ICOHP_eV": [-3.52, -4.14], "ICOBI": [0.423, 0.512]}}, {"atoms": "1 lifted Zr, bonded to 2 F of the added atoms", "rise_Å": 2.05, "Bader_charge_e": [2.78, 2.86], "change_of_Löwdin_charge_e": 0.18, "back_bonds_an_atom": {"before": 7.0, "kept": 2.0, "broken": 3.0, "lost_in_the_exchange": 2.0}, "kept_back_bonds": {"to": "F", "length_Å": [2.151, 2.169], "ICOHP_eV": [-3.48, -3.39], "ICOBI": [0.378, 0.375]}}, {"atoms": "1 Zr, bonded to 3 F of the added atoms", "rise_Å": 0.07, "Bader_charge_e": [2.78, 2.85], "change_of_Löwdin_charge_e": 0.09, "back_bonds_an_atom": {"before": 7.0, "kept": 4.0, "broken": 1.0, "lost_in_the_exchange": 2.0}, "kept_back_bonds": {"to": "F, O", "length_Å": [2.261, 2.207], "ICOHP_eV": [-2.91, -3.36], "ICOBI": [0.333, 0.398]}}, {"atoms": "1 Zr, bonded to 4 F of the added atoms", "rise_Å": 0.45, "Bader_charge_e": [2.74, 2.85], "change_of_Löwdin_charge_e": 0.13, "back_bonds_an_atom": {"before": 7.0, "kept": 4.0, "lost_in_the_exchange": 3.0}, "kept_back_bonds": {"to": "F, O", "length_Å": [2.241, 2.171], "ICOHP_eV": [-2.99, -3.59], "ICOBI": [0.342, 0.424]}}, {"atoms": "1 lifted Zr, bonded to 4 F of the added atoms", "rise_Å": 2.29, "Bader_charge_e": [2.71, 2.86], "change_of_Löwdin_charge_e": 0.28, "back_bonds_an_atom": {"before": 7.0, "kept": 1.0, "broken": 3.0, "lost_in_the_exchange": 3.0}, "kept_back_bonds": {"to": "F", "length_Å": [2.065, 2.037], "ICOHP_eV": [-4.33, -4.52], "ICOBI": [0.49, 0.511]}}], "broken_back_bonds_in_the_cell": 10}, "levels_eV": {"about": "The edges are the highest filled and lowest empty levels on the mesh, from the vacuum over the top face. The whole slab's are often states of its untreated back, so the upper half's take only levels with a third or more of their weight above about the starting slab's middle, and can jump by 1 eV or more as a level crosses that share. They are a thin slab's, which may be surface states, and aren't the bulk's ionisation energy or electron affinity.", "edges": {"r²SCAN+rVV10": {"before": {"whole_slab": [-9.17, -4.96], "upper_half": [-9.17, -4.47]}, "after": {"whole_slab": [-8.95, -4.24], "upper_half": [-8.95, -4.05]}}, "HSE06": {"before": {"whole_slab": [-10.05, -4.7], "upper_half": [-10.05, -4.17]}, "after": {"whole_slab": [-9.8, -3.94], "upper_half": [-9.8, -3.67]}}}, "rise_of_the_vacuum_level_over_the_held_atoms'_potential": {"r²SCAN+rVV10": -0.61, "RPBE": -0.56, "rev-vdW-DF2": -0.57, "HSE06": -0.66}}, "other_structures": {"others_that_r²SCAN+rVV10_relaxed_to_within_0.01_to_0.2_eV_a_cell": 4, "some_with_other_sites_or_bonds (which needn't be the next lowest)": [{"r²SCAN+rVV10_energy_above_this_one_eV_a_cell": 0.02, "added_atoms": "5 F bonded to 2 Zr; 3 F bonded to 1 Zr; 3 F bonded to 2 Zr, with at least one of those over 0.6 Å above it; 1 F bonded to 3 Zr, with at least one of those over 0.6 Å above it. Broken bonds of the surface's own: 14. New ones: 10."}, {"r²SCAN+rVV10_energy_above_this_one_eV_a_cell": 0.05, "added_atoms": "4 F bonded to 1 Zr; 4 F bonded to 2 Zr, with at least one of those over 0.6 Å above it; 2 F bonded to 2 Zr; 2 F bonded to 3 Zr, with at least one of those over 0.6 Å above it. Broken bonds of the surface's own: 9. New ones: 4."}]}, "structure": {"about": "Relaxed in r²SCAN+rVV10, in Cartesian Å, and without its 51 deepest atoms.", "cell": [[11.97, 0.0, 0.0], [-4.981, 11.115, 0.0], [0.0, 0.0, 30.0]], "added": ["F 1.66 6.45 14.56", "F 7.31 2.74 14.56", "F -0.13 4.71 13.08", "F 5.53 1.00 13.08", "F 4.22 6.82 12.99", "F 8.30 0.81 12.41", "F 5.95 1.77 10.83", "F 4.40 5.60 10.80", "F 10.05 1.89 10.80", "F 3.56 7.60 9.62", "F 9.21 3.90 9.62", "F 6.20 6.90 9.46"], "others": ["F -3.99 10.15 14.56", "F 6.19 8.41 13.08", "F -1.43 10.52 12.99", "F 9.86 3.11 12.99", "Zr -4.22 9.70 12.76", "Zr 1.44 5.99 12.76", "Zr 7.09 2.29 12.76", "F 6.12 11.03 12.45", "F -0.20 7.33 12.45", "F 5.45 3.62 12.45", "F -3.00 8.22 12.41", "F 2.65 4.52 12.41", "F 0.52 2.64 11.80", "F 1.19 10.05 11.80", "F 6.84 6.34 11.80", "F 1.55 0.13 11.69", "F 2.22 7.54 11.69", "F 7.87 3.84 11.69", "Zr 4.43 0.08 11.43", "Zr 5.10 7.49 11.43", "Zr -1.22 3.78 11.43", "O 3.47 1.87 11.34", "O 4.14 9.28 11.34", "O -2.18 5.57 11.34", "F 6.61 9.18 10.83", "F 0.30 5.47 10.83", "F -1.25 9.30 10.80", "Zr 5.14 10.94 10.59", "Zr -1.18 7.23 10.59", "Zr 4.47 3.53 10.59", "Zr 1.68 1.90 10.28", "Zr 2.35 9.31 10.28", "Zr 8.00 5.61 10.28", "O -3.12 7.42 9.88", "O 2.53 3.72 9.88", "O 8.18 0.01 9.88", "F 0.03 0.64 9.79", "F 0.70 8.06 9.79", "F 6.35 4.35 9.79", "F 2.89 0.19 9.62", "F -0.12 3.19 9.46", "F 0.55 10.60 9.46", "O 5.21 10.27 8.69", "O -1.11 6.57 8.69", "O 4.54 2.86 8.69", "O 1.73 1.91 8.15", "O 8.05 5.61 8.15", "O 2.40 9.32 8.15", "O -3.94 9.41 8.11", "O 1.71 5.70 8.11", "O 7.36 2.00 8.11", "Zr 8.42 0.19 7.78", "Zr -2.88 7.60 7.78", "Zr 2.77 3.90 7.78", "O -1.51 9.16 7.71", "O 4.14 5.46 7.71", "O 9.79 1.75 7.71", "Zr -2.71 10.95 7.51", "Zr 2.94 7.25 7.51", "Zr 8.59 3.54 7.51", "Zr 6.04 6.06 7.31", "Zr 0.39 9.76 7.30", "Zr -0.28 2.35 7.30", "O 4.24 0.44 7.25", "O 4.91 7.85 7.25", "O -1.41 4.14 7.25", "Zr 6.22 9.42 7.12", "Zr 5.55 2.01 7.12", "Zr -0.10 5.71 7.12", "O 0.23 0.34 6.80", "O 0.90 7.75 6.80", "O 6.55 4.04 6.80", "O 7.32 7.59 6.50", "O 6.65 0.18 6.50", "O 1.00 3.88 6.50"]}, "run_times": ["r²SCAN+rVV10 relaxation of the starting surface in our DFT code, with other functionals' single points, 2 runs (132 atoms): 1,147 to 1,765 s each on 16 vCPUs (AMD EPYC, AMD EPYC 9755).", "r²SCAN+rVV10 relaxations of a gas in our DFT code, with other functionals' single points, 5 runs (2 to 5 atoms): 143 to 1,851 s each on 8 vCPUs (AMD EPYC, Intel Xeon).", "r²SCAN+rVV10 relaxations with the treatment undone, in our DFT code (132 atoms): 266 s on 16 vCPUs (AMD EPYC).", "HSE06 single points in our DFT code, from r²SCAN+rVV10's states, 2 runs (132 to 133 atoms): 3,235 to 3,563 s each on 32 vCPUs (AMD EPYC 9755).", "basin hopping on the learned potentials PET-MAD-XS and PET-MAD-S (1.6), 3 runs (138 atoms): 3,728 to 4,011 s each on 16 vCPUs (AMD EPYC).", "random changes to structures, with no calculation: 11 s on 4 vCPUs (AMD EPYC).", "relaxations with a learned potential, and not DFT, 2 runs (138 atoms): 2 to 15 s each on one shared H100.", "r²SCAN+rVV10 relaxations of a coverage's candidates in our DFT code, with other functionals' single points, 2 runs (138 atoms): 1,729 to 4,284 s each on 16 vCPUs (AMD EPYC 9755, Intel Xeon).", "r²SCAN+rVV10 relaxations of the surfaces that products leave behind, in our DFT code, with other functionals' single points (133 atoms): 1,966 s on 16 vCPUs (Intel Xeon)."]}